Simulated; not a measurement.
{"formula": "Cu2ZnSnS4", "space_group": "Pmn2_1", "property": "point defect", "of": {"defect": "F on S's site", "site": ["S", "2a", 0, 0.3177, 0.867]}, "method": {"name": "HSE06 supercell at one k-point, with the atoms held where r²SCAN left them after a search in PBEsol, and corrected for its size", "program": "VASP 6.6.1, with our DFT code for the band gap and the permittivities, and pydefect 0.10.1 for the correction", "known_error": "Twenty donors' levels were 0.13 eV from measured ones on average, but the eight deeper than 0.1 eV were 0.3 off and the worst 1.2."}, "notes": ["VASP then ran HSE06 on three of the defect's structures and on the perfect cell, with the atoms held. Those are the states that were stable in r²SCAN or might become so, and the hybrid hasn't tested any other charge. The valence-band top is the perfect cell's highest level, moved by r²SCAN's step from its k-point to the true top, and the gap of 1.2 eV is HSE06's by our DFT code. These values leave out spin–orbit coupling, which hardly changes the ground state's gap.", "Only the nearest neighbours are listed, so longer bonds may be left out.", "The remaining notes are on the crystal's structure and ground state.", "A real form can lie above another if it is made at high pressure or temperature. DFT can also misrank two forms, as r²SCAN puts rutile above anatase, and hcp Co above bcc.", "r²SCAN puts Cu's and Ag's filled d levels too high, so such a compound's gap is typically 0.6 to 1.1 eV too narrow, and can close."], "caution": "Some of these results are doubtful; see the notes after them.", "structure": {"cell": {"a": 7.607, "b": 6.615, "c": 6.304}, "sites": [["Cu", "4b", 0.2508, 0.1683, 0], ["Zn", "2a", 0, 0.3341, 0.4953], ["Sn", "2a", 0, 0.664, 0.9957], ["S", "2a", 0, 0.3177, 0.867], ["S", "2a", 0, 0.671, 0.383], ["S", "4b", 0.2432, 0.1554, 0.3628]], "relaxed_in": "r²SCAN", "starting_structure": "a calculated one from the Materials Project"}, "values": {"host_band_gap_eV": 1.22, "stable_charges": [1, -1], "further_charges_may_be_stable": true, "transition_levels": [{"charges": "+1/-1", "above_valence_band_eV": 0.79, "below_conduction_band_eV": 0.43}]}, "ground_state": {"method": "r²SCAN", "program": "our DFT code", "energy_above_hull_meV_per_atom": 10, "magnetic_order": "none"}, "notes_on_the_results": {"notes": ["Charges from +1 to −1 were calculated, in a supercell of 64 atoms whose images lie 11.9 Å apart. There, at one mean-value k-point, away from Γ, VASP relaxed eleven defect structures with PBEsol, and then, with r²SCAN, the best at each charge that the defect held. A relaxation stops, often at its first step in the second functional, once it is predicted to gain under 4 meV more in the first or 8 meV in the second, and that gain is counted. One that runs out of steps may have up to 50 meV left. The size correction (after Kumagai and Oba) uses a static permittivity of 9.9 to 11.2 by axis, from our DFT code's perturbation theory with r²SCAN. That functional gives this crystal a direct gap of only 0.39 eV, so the permittivity is a rough one, from a coarse k-mesh that avoids the points of high symmetry. Of three sites it is on the one that is lowest at a charge of +1, by 0.17 and 0.25 eV in PBEsol. Its other charges were started only there, and on another site its levels may differ.", "As the Fermi level rises through the gap, the defect's charge goes from +1 to −1. (+1/−1) lies 0.79 eV above the valence-band top and 0.43 eV below the conduction-band bottom. It takes more than one electron at once, but there the charge 0 lies 0.06 eV higher, so near that a negative U isn't shown.", "Counting from the valence-band top, the study from r²SCAN's energies, in the same gap, has (+1/−1) unsettled at 0.76 eV.", "At a charge of +1, it has 1 Sn at 2.08 Å and 1 Zn at 2.10 Å, where S had 2 Cu at 2.31 Å, 1 Zn at 2.35 Å and 1 Sn at 2.43 Å (of which 2 Cu are now 3.29 to 3.33 Å away), and lies 0.7 Å off the site. At a charge of −1, it has 1 Zn at 1.93 Å and 1 Cu at 2.30 Å, where S had 2 Cu at 2.31 Å, 1 Zn at 2.35 Å and 1 Sn at 2.43 Å (of which 1 Cu is now 3.07 Å away and 1 Sn is now 2.69 Å away), and lies 0.8 Å off the site.", "Not every starting structure settled in the search for a distortion that traps an electron at a charge of +1, so a lower state at a charge of 0 may have been missed.", "The remaining notes are on the crystal's structure and ground state.", "Another structure of this formula, a measured one (COD 4328658) in space group I-4, lies 8 meV per atom below the crystal."]}, "run_times": {"this_property": ["Our DFT code, r²SCAN single point (16 atoms, 36 k-points): 27 s on 4 vCPUs (Intel Xeon).", "Our DFT code, HSE06 single point (16 atoms, 54 k-points): 2.9 min on 16 vCPUs (AMD EPYC).", "Our DFT code, r²SCAN single point with band energies (16 atoms, 64 k-points, bands at 4 k-points): 48 s on 4 vCPUs (Intel Xeon).", "Our DFT code, r²SCAN DFPT permittivity and Born charges with their ground state (16 atoms, 36 k-points): 5.3 min on 16 vCPUs (AMD EPYC).", "Our DFT code, r²SCAN DFPT Γ-point phonons with their ground state (16 atoms, 36 k-points): 75 min on 16 vCPUs (AMD EPYC).", "pydefect, finite-size charge corrections, 18 runs: 2 to 4 s each on 4 vCPUs, summing to 45 s.", "Its runs, timed or not, include those on the perfect crystal, and the semilocal search for the defect's structures."]}}